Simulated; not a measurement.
{"formula": "IrCu2Al4", "space_group": "Cmmm", "property": "orbital make-up of the electronic states", "method": {"name": "r²SCAN, with Löwdin's projections of the states", "program": "our DFT code", "known_error": "In our tests on 61 crystals, our DFT code and VASP agreed within 0.05 eV on a centre and 1 point on a share nine times in ten, but another choice of orbitals often changes a share by 10 to 60% of itself, and typically moves a centre by 0.1 eV, or by 0.3 for an early metal's d and 0.7 for a metal's p."}, "notes": ["Our DFT code projects the states on free atoms' orbitals, made orthogonal by Löwdin's method, and our own script averages over energy, so counts and shares are approximate.", "A shell's centre is the mean energy of the middle 80% of its filled states, over all its element's atoms, and its marks are the means around their 10% and 90% points. Its count includes its share of the bonds, so a formally empty shell has one too.", "Energies are from the Fermi level, and states are counted down to −12 eV, or −17 for Al 3p. A shell may have gaps between its marks, so its centre is a mean and needn't be a level. Weight in a distant band can pull a mark far out, and the centre too.", "Densities of states are of both spins, and are converged to about 5%, except beside narrow peaks and in dips. Those at the Fermi level are averaged over about 0.1 eV, so beside a steep edge they take in its tail.", "The rest of the states lies in shells that aren't named, such as most elements' outer s, or in no orbital, as between the atoms. Most metals' empty p shells aren't projected on, so their neighbours' counts and shares take in part of that weight.", "These states are calculated without spin–orbit coupling, which would split Ir 5d."], "structure": {"cell": {"a": 6.091, "b": 8.085, "c": 4.073}, "sites": [["Ir", "2a", 0, 0, 0], ["Cu", "4j", 0, 0.2382, 0.5], ["Al", "4e", 0.25, 0.25, 0], ["Al", "4h", 0.2742, 0, 0.5]], "relaxed_in": "r²SCAN", "starting_structure": "a calculated one from the Alexandria database"}, "values": {"filled_shells": {"Ir 5d": {"electrons_per_atom": 8.3, "centre_eV": -3.75, "lower_mark_eV": -6.1, "upper_mark_eV": -1.6}, "Cu 3d": {"electrons_per_atom": 9.7, "centre_eV": -4.23, "lower_mark_eV": -5.4, "upper_mark_eV": -3.0}, "Al 3p": {"electrons_per_atom": 2.3, "centre_eV": -4.37, "lower_mark_eV": -8.5, "upper_mark_eV": -1.0}}, "states_at_the_fermi_level_per_eV_per_atom": 0.23, "mean_states_per_eV_per_atom_in_ranges_from_the_fermi_level": {"−1.5 to 0 eV": 0.28, "−0.3 to 0 eV": 0.21, "0 to 0.3 eV": 0.22, "0 to 1.5 eV": 0.2}, "shares_at_the_fermi_level_percent": {"Al 3p": 50, "Ir 5d": 24, "Cu 3d": 10, "the rest": 17}, "states_at_the_fermi_level_per_eV_per_atom_of_its_element": {"Ir 5d": 0.39, "Cu 3d": 0.078, "Al 3p": 0.2}}, "ground_state": {"method": "r²SCAN", "program": "our DFT code", "energy_above_hull_meV_per_atom": 0, "magnetic_order": "none"}, "notes_on_the_results": {"notes": ["Within 1.5 eV of the Fermi level the density of states, per eV and atom and averaged over about 0.1 eV, is highest (0.38) at the lower end of that range. Within 1.5 eV of the Fermi level it is lowest (0.16) at +0.75 eV."]}, "run_times": {"this_property": ["Our DFT code, r²SCAN single point with density of states (7 atoms, 441 k-points, 3,136-point k-mesh for the density of states): 14 s on 16 vCPUs (AMD EPYC)."]}}